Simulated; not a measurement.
{"subject": "A step of wet etching: the Si–C bond of Si(OH)₂F–CH₃, attacked in water by two HF, with 3 further water molecules", "context": "The cluster is a free molecule that stands for one site of a low-k organosilicate, with no lattice to hold it. The etchant is met in concentrated HF. Clusters and etchants are crossed systematically, so this needn't be a workable etch, and one step's rate isn't a film's etch rate.", "cluster_smiles": "O[Si:1](O)(F)[CH3:2]", "etchant_smiles": "[FH:3].F", "numbered_atoms": "1 is the centre, 2 leaves it, and 3 or an atom like it attacks. Protons on N, O, S and halogens are free to move, so the names are of the starting forms.", "total_charge": 0, "method": {"search": "A learned potential (OrbMol-v2), with a correction for the solvent that we fitted to DFT, searched at random for the complexes, intermediates and saddles, with protons passing directly or by way of the other molecules. It kept only paths on which the named etchant breaks the named bond, though a water may bind the centre too, and which leave the cluster's other bonds whole. So an attack by another of the molecules, on another bond or on a capping group may be faster. Most of that search ran on a quicker network that we taught to copy the potential, which then refined the lowest. All structures are closed shells, so no path by way of radicals, or of the solid's own electrons and holes, was searched.", "structures_and_vibrations": "B3LYP-D4 in PySCF, in a C-PCM continuum of water with SMD's radii (but at least 2 Å for metals), then converged the lowest candidates, followed each saddle downhill to both its ends by relaxations in short steps, and gave the vibrations, by differences of its forces. Its basis is def2-SVP on H to F, and def2-TZVP on heavier atoms without the main groups' f functions, with diffuse functions on N, chalcogens and halogens. Every structure, vibration and energy here is from DFT or beyond. ", "energies": "Final energies are single points by PySCF, in the def2-TZVPD basis with density fitting, in SMD's continuum of water at 25 °C, with SMD18's radii for Br and I and at least 2 Å for each metal. Elements past Kr have def2's scalar-relativistic core potentials, and there is no other relativity, no spin–orbit coupling and no counterpoise correction. The second continuum is C-PCM, with 1.2 times the van der Waals radii (1.32 Å for H, and at least 2.4 Å for metals) and no surface tensions. The values in a vacuum are on the same structures. There most ions with two or more negative charges don't bind their last electrons, which only the basis holds in. CCSD(T) is a composite estimate of its basis limit in a vacuum, with ωB97M-V's solvation energy added: Hartree–Fock in quadruple zeta, MP2's correlation extrapolated from triple and quadruple zeta (both by PySCF), and Psi4's DLPNO-CCSD(T) less its local MP2 in triple zeta, with its normal cut-offs, but for a tight one on pairs and looser ones on triples. The bases are jun-cc-pV(n+d)Z for H, B to F and Al to Cl, cc-pwCVnZ for the d block, and aug-cc-pwCVnZ less its highest diffuse shell for the heavier p block, with core potentials from Cu on. The d block's outer cores and the heavier p block's d shells are correlated, and other cores are frozen. On 14 small reactions of ours, the local approximation was 0.014 eV (0.6% of their mean size) from canonical CCSD(T) on average, and at most 0.04 eV (3%), and bound every complex a little too weakly.", "charges_and_bond_orders": "Charges, Wiberg's bond orders (both in intrinsic atomic orbitals) and frontier levels are ωB97M-V's in SMD. Atoms are numbered by their lines in that point's own structure, and angles are in degrees.", "free_energies": "A free energy adds to each method's energy the zero-point and thermal terms of a rigid rotor and harmonic oscillator, with Grimme's free-rotor entropy for soft modes, at 1 mol/L. Each state is the lowest arrangement that was found for it, with no symmetry number or entropy of conformers, so values are for one bond. Changes of conformer and of hydrogen bonds, the moves of protons away from an intermediate's centre or within the reactants' and products' complexes, and a metal's uptake of water are all taken to be fast.", "barriers_and_rates": "The barrier is the largest rise in free energy along the path, from the separate reactants, their complex, or any intermediate that is reached before that rise's top. B3LYP-D4, with estimated thermal terms, judges which minima off the path are so reached. But where such a minimum seemed deep enough to raise the barrier, and its way in lay within about 30 kJ/mol of that top, ωB97M-V at 25 °C settles it for all methods. Every method's barrier is along the path that is lowest by ωB97M-V, which needn't be its own lowest. Rates are Eyring's, with no tunnelling or recrossing. The continuum is that of pure water at 25 °C at every temperature, which is a rough stand-in for a hot or concentrated bath, and its own entropy is counted in the energy. Bringing molecules together costs a gas's entropy here, so a barrier from the separate reactants probably grows too fast with temperature, by roughly 15 kJ/mol in 100 K, and these rates give no reliable activation energy."}, "known_errors": "These calculations missed their check against measurements, in every method. On 31 measured rates of molecules in water, ωB97M-V's barriers are 13 kJ/mol (17%) off on average, which is over a hundredfold in rate. It orders 49 of 53 clearly different pairs of molecules' rates rightly, but its differences are about as far off as the measured ones are large. Against 19 etch rates of Si, Ge and their compounds, each taken as one site's barrier, it's 27 kJ/mol (30%) off, and orders only 16 of 21 clear pairs rightly, so it doesn't predict selectivities. Its 22 activation energies are 30 kJ/mol (51%) too low on average. No molecule tested an oxidation, fluoride's attack on Si, or any bond of Si or Ge but Si–O, and nothing tested HfO₂, ZrO₂, a low-k film or any III–V compound but AlN. In our own tests, three new searches in place of the one, with an earlier and less thorough way of following them up, moved 102 barriers by 4 kJ/mol (6%) on average, 13 of them by over 10, and by at most 26. Converging and vibrating the structures again in a triple-zeta basis on every atom moved 21 smaller cases' barriers by 1.2 kJ/mol (1.4%) on average, and by at most 4. The forces leave out the grid's response. Adding it, on a finer grid, moved 34 structures' free energies by 0.3 kJ/mol on average (0.4% of a typical barrier), and by at most 3.", "separate_reactants": {"about": "The zero of every level is the cluster alone at 1 mol/L, and the etchant together with its waters at 1 mol/L, each in the continuum. That leaves out the coming together of HF and HF from a dilute bath, whose free energy is +4 kJ/mol by ωB97M-V at 1 mol/L, from three waters round each.", "cluster": {"centre": "Si2", "centre's_charge": 1.91, "centre's_neighbours": [{"atoms": "Si2–C1", "group": "CH₃, which leaves", "length_ang": 1.829, "bond_order": 0.83, "charge": -0.95}, {"atoms": "Si2–O3", "group": "OH", "length_ang": 1.637, "bond_order": 0.77, "charge": -0.91, "hydrogen_bonds_accepted": 0, "angle_from_the_leaving_atom": 110}, {"atoms": "Si2–O4", "group": "OH", "length_ang": 1.637, "bond_order": 0.77, "charge": -0.91, "hydrogen_bonds_accepted": 0, "angle_from_the_leaving_atom": 110}, {"atoms": "Si2–F5", "group": "F", "length_ang": 1.627, "bond_order": 0.61, "charge": -0.6, "hydrogen_bonds_accepted": 0, "angle_from_the_leaving_atom": 110}], "highest_filled_eV": -11.756, "lowest_empty_eV": 0.713}, "etchant_with_its_waters": {"molecules": "2 HF + 3 H₂O", "highest_filled_eV": -11.835}}, "mechanism": "associative: the centre takes a new group, and the bond breaks afterwards", "lowest_path_found": [{"point": "the reactants' complex", "molecules": "SiCH₅O₂F + 2 HF + 3 H₂O", "free_energy_at_25_C_kJ_per_mol": {"ωB97M-V": 20.2, "PBE0-D3(BJ)": 14.9, "r²SCAN-D4": 13.5, "LC-ωPBE-D3(BJ)": 20.7, "CCSD(T)": 21.7, "ωB97M-V in C-PCM": 21.5}, "energy_without_thermal_terms_by_ωB97M-V_kJ_per_mol": -36.6, "centre": "Si2", "centre's_charge": 1.91, "centre's_neighbours": [{"atoms": "Si2–C5", "group": "CH₃, which leaves", "length_ang": 1.835, "bond_order": 0.81, "charge": -0.96}, {"atoms": "Si2–O1", "group": "OH", "length_ang": 1.631, "bond_order": 0.79, "charge": -0.93, "hydrogen_bonds_accepted": 0, "angle_from_the_leaving_atom": 116}, {"atoms": "Si2–O3", "group": "OH", "length_ang": 1.64, "bond_order": 0.75, "charge": -0.89, "hydrogen_bonds_accepted": 1, "angle_from_the_leaving_atom": 109}, {"atoms": "Si2–F4", "group": "F", "length_ang": 1.623, "bond_order": 0.61, "charge": -0.59, "hydrogen_bonds_accepted": 0, "angle_from_the_leaving_atom": 109}]}, {"point": "saddle 1", "what": "Between the two ends of its descents, Si2–F7 forms.", "unstable_mode_per_cm": "145i", "that_mode_mostly_changes": ["Si2–F7"], "free_energy_at_25_C_kJ_per_mol": {"ωB97M-V": 55.3, "PBE0-D3(BJ)": 59.2, "r²SCAN-D4": 49.3, "LC-ωPBE-D3(BJ)": 62.0, "CCSD(T)": 62.7, "ωB97M-V in C-PCM": 64.4}, "energy_without_thermal_terms_by_ωB97M-V_kJ_per_mol": -14.0, "centre": "Si2", "centre's_charge": 1.88, "centre's_neighbours": [{"atoms": "Si2–C5", "group": "CH₃, which leaves", "length_ang": 1.848, "bond_order": 0.8, "charge": -0.94}, {"atoms": "Si2–O1", "group": "OH", "length_ang": 1.648, "bond_order": 0.76, "charge": -0.91, "hydrogen_bonds_accepted": 0, "angle_from_the_leaving_atom": 121}, {"atoms": "Si2–O3", "group": "OH", "length_ang": 1.677, "bond_order": 0.68, "charge": -0.86, "hydrogen_bonds_accepted": 1, "angle_from_the_leaving_atom": 117}, {"atoms": "Si2–F4", "group": "F", "length_ang": 1.657, "bond_order": 0.56, "charge": -0.62, "hydrogen_bonds_accepted": 0, "angle_from_the_leaving_atom": 102}, {"atoms": "Si2–F7", "group": "F", "length_ang": 2.261, "bond_order": 0.18, "charge": -0.6, "hydrogen_bonds_accepted": 2, "angle_from_the_leaving_atom": 83}]}, {"point": "intermediate 1", "what": "an adduct", "molecules": "SiCH₅O₂F₂⁻ + HF + H₃O⁺ + 2 H₂O", "free_energy_at_25_C_kJ_per_mol": {"ωB97M-V": 41.0, "PBE0-D3(BJ)": 41.1, "r²SCAN-D4": 31.1, "LC-ωPBE-D3(BJ)": 43.9, "CCSD(T)": 47.2, "ωB97M-V in C-PCM": 47.5}, "energy_without_thermal_terms_by_ωB97M-V_kJ_per_mol": -28.8, "centre": "Si2", "centre's_charge": 1.87, "centre's_neighbours": [{"atoms": "Si2–C5", "group": "CH₃, which leaves", "length_ang": 1.867, "bond_order": 0.78, "charge": -0.93}, {"atoms": "Si2–O1", "group": "OH", "length_ang": 1.709, "bond_order": 0.65, "charge": -0.84, "hydrogen_bonds_accepted": 1, "angle_from_the_leaving_atom": 121}, {"atoms": "Si2–O3", "group": "OH", "length_ang": 1.698, "bond_order": 0.67, "charge": -0.86, "hydrogen_bonds_accepted": 1, "angle_from_the_leaving_atom": 121}, {"atoms": "Si2–F4", "group": "F", "length_ang": 1.74, "bond_order": 0.47, "charge": -0.67, "hydrogen_bonds_accepted": 0, "angle_from_the_leaving_atom": 95}, {"atoms": "Si2–F6", "group": "F", "length_ang": 1.748, "bond_order": 0.45, "charge": -0.63, "hydrogen_bonds_accepted": 1, "angle_from_the_leaving_atom": 92}]}, {"point": "saddle 2", "what": "Between the two ends of its descents, Si2–F7 forms, H16 moves from F7 to O3 and H17 moves from O8 to O1.", "unstable_mode_per_cm": "168i", "that_mode_mostly_changes": ["Si2–F7", "F7–H16"], "free_energy_at_25_C_kJ_per_mol": {"ωB97M-V": 92.4, "PBE0-D3(BJ)": 103.9, "r²SCAN-D4": 86.3, "LC-ωPBE-D3(BJ)": 100.2, "CCSD(T)": 101.5, "ωB97M-V in C-PCM": 103.7}, "energy_without_thermal_terms_by_ωB97M-V_kJ_per_mol": 27.6, "centre": "Si2", "centre's_charge": 1.88, "centre's_neighbours": [{"atoms": "Si2–C5", "group": "CH₃, which leaves", "length_ang": 1.852, "bond_order": 0.8, "charge": -0.93}, {"atoms": "Si2–O1", "group": "OH₂", "length_ang": 1.785, "bond_order": 0.52, "charge": -0.71, "hydrogen_bonds_accepted": 0, "angle_from_the_leaving_atom": 106}, {"atoms": "Si2–O3", "group": "OH₂", "length_ang": 1.899, "bond_order": 0.41, "charge": -0.68, "hydrogen_bonds_accepted": 0, "angle_from_the_leaving_atom": 101}, {"atoms": "Si2–F4", "group": "F", "length_ang": 1.662, "bond_order": 0.56, "charge": -0.62, "hydrogen_bonds_accepted": 0, "angle_from_the_leaving_atom": 101}, {"atoms": "Si2–F6", "group": "F", "length_ang": 1.651, "bond_order": 0.56, "charge": -0.61, "hydrogen_bonds_accepted": 0, "angle_from_the_leaving_atom": 104}, {"atoms": "Si2–F7", "group": "F", "length_ang": 2.444, "bond_order": 0.14, "charge": -0.65, "hydrogen_bonds_accepted": 3, "angle_from_the_leaving_atom": 168}], "other_changing_bonds": [{"atoms": "O1–H17", "length_ang": 1.097, "bond_order": 0.53}, {"atoms": "F7–H16", "length_ang": 1.633, "bond_order": 0.11}, {"atoms": "O8–H17", "length_ang": 1.355, "bond_order": 0.29}], "other_imaginary_modes_counted_as_real_per_cm": ["65i"]}, {"point": "intermediate 2", "what": "an adduct", "molecules": "SiCH₇O₂F₃ + 3 H₂O", "free_energy_at_25_C_kJ_per_mol": {"ωB97M-V": 24.3, "PBE0-D3(BJ)": 42.4, "r²SCAN-D4": 30.2, "LC-ωPBE-D3(BJ)": 35.8, "CCSD(T)": 26.3, "ωB97M-V in C-PCM": 30.5}, "energy_without_thermal_terms_by_ωB97M-V_kJ_per_mol": -46.0, "centre": "Si2", "centre's_charge": 1.87, "centre's_neighbours": [{"atoms": "Si2–C5", "group": "CH₃, which leaves", "length_ang": 1.894, "bond_order": 0.74, "charge": -0.92}, {"atoms": "Si2–O1", "group": "OH₂", "length_ang": 2.002, "bond_order": 0.34, "charge": -0.71, "hydrogen_bonds_accepted": 0, "angle_from_the_leaving_atom": 90}, {"atoms": "Si2–O3", "group": "OH₂", "length_ang": 1.941, "bond_order": 0.38, "charge": -0.71, "hydrogen_bonds_accepted": 0, "angle_from_the_leaving_atom": 90}, {"atoms": "Si2–F4", "group": "F", "length_ang": 1.695, "bond_order": 0.52, "charge": -0.64, "hydrogen_bonds_accepted": 0, "angle_from_the_leaving_atom": 170}, {"atoms": "Si2–F6", "group": "F", "length_ang": 1.688, "bond_order": 0.52, "charge": -0.64, "hydrogen_bonds_accepted": 0, "angle_from_the_leaving_atom": 96}, {"atoms": "Si2–F7", "group": "F", "length_ang": 1.692, "bond_order": 0.52, "charge": -0.65, "hydrogen_bonds_accepted": 0, "angle_from_the_leaving_atom": 97}]}, {"point": "saddle 3", "what": "Between the two ends of its descents, Si2–C5 breaks and H17 moves from O1 to C5.", "unstable_mode_per_cm": "1478i", "that_mode_mostly_changes": ["C5–H17", "O1–H17"], "free_energy_at_25_C_kJ_per_mol": {"ωB97M-V": 138.2, "PBE0-D3(BJ)": 144.5, "r²SCAN-D4": 125.9, "LC-ωPBE-D3(BJ)": 144.7, "CCSD(T)": 144.9, "ωB97M-V in C-PCM": 143.9}, "energy_without_thermal_terms_by_ωB97M-V_kJ_per_mol": 79.8, "centre": "Si2", "centre's_charge": 1.95, "centre's_neighbours": [{"atoms": "Si2–C5", "group": "CH₃, which leaves", "length_ang": 2.122, "bond_order": 0.4, "charge": -0.91}, {"atoms": "Si2–O1", "group": "OH₂", "length_ang": 1.837, "bond_order": 0.44, "charge": -0.82, "hydrogen_bonds_accepted": 0, "angle_from_the_leaving_atom": 81}, {"atoms": "Si2–O3", "group": "OH₂", "length_ang": 1.83, "bond_order": 0.45, "charge": -0.72, "hydrogen_bonds_accepted": 0, "angle_from_the_leaving_atom": 88}, {"atoms": "Si2–F4", "group": "F", "length_ang": 1.679, "bond_order": 0.53, "charge": -0.6, "hydrogen_bonds_accepted": 1, "angle_from_the_leaving_atom": 90}, {"atoms": "Si2–F6", "group": "F", "length_ang": 1.665, "bond_order": 0.55, "charge": -0.62, "hydrogen_bonds_accepted": 0, "angle_from_the_leaving_atom": 174}, {"atoms": "Si2–F7", "group": "F", "length_ang": 1.679, "bond_order": 0.54, "charge": -0.63, "hydrogen_bonds_accepted": 0, "angle_from_the_leaving_atom": 91}], "other_changing_bonds": [{"atoms": "O1–H17", "length_ang": 1.257, "bond_order": 0.37}, {"atoms": "C5–H17", "length_ang": 1.39, "bond_order": 0.37}]}, {"point": "the products' complex", "molecules": "SiH₃O₂F₃ + CH₄ + 3 H₂O", "free_energy_at_25_C_kJ_per_mol": {"ωB97M-V": -86.7, "PBE0-D3(BJ)": -70.7, "r²SCAN-D4": -87.8, "LC-ωPBE-D3(BJ)": -75.1, "CCSD(T)": -93.4, "ωB97M-V in C-PCM": -86.1}, "energy_without_thermal_terms_by_ωB97M-V_kJ_per_mol": -140.2, "centre": "Si2", "centre's_charge": 2.03, "centre's_neighbours": [{"atoms": "Si2–C5", "group": "CH₄, which leaves", "length_ang": 4.467, "bond_order": 0, "charge": -0.67}, {"atoms": "Si2–O1", "group": "OH", "length_ang": 1.648, "bond_order": 0.74, "charge": -0.92, "hydrogen_bonds_accepted": 0}, {"atoms": "Si2–O3", "group": "OH₂", "length_ang": 1.827, "bond_order": 0.45, "charge": -0.73, "hydrogen_bonds_accepted": 0}, {"atoms": "Si2–F4", "group": "F", "length_ang": 1.635, "bond_order": 0.58, "charge": -0.58, "hydrogen_bonds_accepted": 1}, {"atoms": "Si2–F6", "group": "F", "length_ang": 1.629, "bond_order": 0.6, "charge": -0.6, "hydrogen_bonds_accepted": 0}, {"atoms": "Si2–F7", "group": "F", "length_ang": 1.677, "bond_order": 0.55, "charge": -0.63, "hydrogen_bonds_accepted": 0}], "imaginary_modes_counted_as_real_per_cm": ["35i"]}], "barrier": {"at_25_C_kJ_per_mol": {"ωB97M-V": 138.2, "PBE0-D3(BJ)": 144.5, "r²SCAN-D4": 125.9, "LC-ωPBE-D3(BJ)": 144.7, "CCSD(T)": 144.9, "ωB97M-V in C-PCM": 143.9}, "range_over_the_methods_kJ_per_mol": 19.0, "that_range_as_percent_of_ωB97M-V's_barrier": 14, "by_ωB97M-V_it_runs": "from the separate reactants to saddle 3", "its_parts_by_ωB97M-V_kJ_per_mol": {"energy_in_a_vacuum": 88.7, "the_continuum": -9.0, "zero_point_energy": 5.4, "thermal_enthalpy": 0.5, "minus_T_times_entropy": 52.5}, "the_same_rise_by_the_structures'_B3LYP-D4_kJ_per_mol": 174.0}, "rates": [{"celsius": 25, "barrier_by_ωB97M-V_kJ_per_mol": 138.2, "log10_of_the_rate_per_second_with_1_mol_per_L_of_etchant_with_its_parts_together": {"ωB97M-V": -11.4, "PBE0-D3(BJ)": -12.5, "r²SCAN-D4": -9.3, "LC-ωPBE-D3(BJ)": -12.6, "CCSD(T)": -12.6, "ωB97M-V in C-PCM": -12.4}}, {"celsius": 80, "barrier_by_ωB97M-V_kJ_per_mol": 148.3, "log10_of_the_rate_per_second_with_1_mol_per_L_of_etchant_with_its_parts_together": {"ωB97M-V": -9.1, "PBE0-D3(BJ)": -10.0, "r²SCAN-D4": -7.3, "LC-ωPBE-D3(BJ)": -10.0, "CCSD(T)": -10.1, "ωB97M-V in C-PCM": -9.9}}], "another_path": {"mechanism": "associative: the centre takes a new group, and the bond breaks afterwards", "points": ["the reactants' complex", {"point": "saddle 4", "what": "Between the two ends of its descents, Si2–F7 forms, H16 moves from F6 to O8, H17 moves from F7 to O9, H18 moves from O8 to O3 and H20 moves from O9 to F6.", "unstable_mode_per_cm": "213i", "that_mode_mostly_changes": ["F7–H17", "Si2–F7", "O9–H17", "O8–H16", "F6–H16"], "free_energy_at_25_C_kJ_per_mol": {"ωB97M-V": 56.8, "PBE0-D3(BJ)": 58.7, "r²SCAN-D4": 48.2, "LC-ωPBE-D3(BJ)": 58.6, "CCSD(T)": 66.2, "ωB97M-V in C-PCM": 65.6}, "energy_without_thermal_terms_by_ωB97M-V_kJ_per_mol": 5.5, "centre": "Si2", "centre's_charge": 1.87, "centre's_neighbours": [{"atoms": "Si2–C5", "group": "CH₃, which leaves", "length_ang": 1.856, "bond_order": 0.79, "charge": -0.94}, {"atoms": "Si2–O1", "group": "OH", "length_ang": 1.661, "bond_order": 0.74, "charge": -0.91, "hydrogen_bonds_accepted": 0, "angle_from_the_leaving_atom": 121}, {"atoms": "Si2–O3", "group": "OH", "length_ang": 1.667, "bond_order": 0.7, "charge": -0.88, "hydrogen_bonds_accepted": 1, "angle_from_the_leaving_atom": 118}, {"atoms": "Si2–F4", "group": "F", "length_ang": 1.675, "bond_order": 0.54, "charge": -0.64, "hydrogen_bonds_accepted": 0, "angle_from_the_leaving_atom": 100}, {"atoms": "Si2–F7", "group": "F", "length_ang": 2.104, "bond_order": 0.23, "charge": -0.6, "hydrogen_bonds_accepted": 1, "angle_from_the_leaving_atom": 84}], "other_changing_bonds": [{"atoms": "F6–H16", "length_ang": 1.119, "bond_order": 0.43}, {"atoms": "F7–H17", "length_ang": 1.236, "bond_order": 0.32}, {"atoms": "O8–H16", "length_ang": 1.233, "bond_order": 0.4}, {"atoms": "O9–H17", "length_ang": 1.124, "bond_order": 0.5}], "other_imaginary_modes_counted_as_real_per_cm": ["25i"]}, {"point": "intermediate 3", "what": "an adduct", "molecules": "SiCH₆O₂F₂ + HF + 3 H₂O", "free_energy_at_25_C_kJ_per_mol": {"ωB97M-V": 29.4, "PBE0-D3(BJ)": 34.0, "r²SCAN-D4": 27.7, "LC-ωPBE-D3(BJ)": 36.2, "CCSD(T)": 30.7, "ωB97M-V in C-PCM": 29.4}, "energy_without_thermal_terms_by_ωB97M-V_kJ_per_mol": -40.7, "centre": "Si2", "centre's_charge": 1.89, "centre's_neighbours": [{"atoms": "Si2–C5", "group": "CH₃, which leaves", "length_ang": 1.856, "bond_order": 0.79, "charge": -0.94}, {"atoms": "Si2–O1", "group": "OH₂", "length_ang": 1.954, "bond_order": 0.36, "charge": -0.72, "hydrogen_bonds_accepted": 0, "angle_from_the_leaving_atom": 88}, {"atoms": "Si2–O3", "group": "OH", "length_ang": 1.675, "bond_order": 0.7, "charge": -0.87, "hydrogen_bonds_accepted": 1, "angle_from_the_leaving_atom": 123}, {"atoms": "Si2–F4", "group": "F", "length_ang": 1.64, "bond_order": 0.6, "charge": -0.6, "hydrogen_bonds_accepted": 0, "angle_from_the_leaving_atom": 120}, {"atoms": "Si2–F6", "group": "F", "length_ang": 1.696, "bond_order": 0.53, "charge": -0.64, "hydrogen_bonds_accepted": 0, "angle_from_the_leaving_atom": 97}]}, {"point": "saddle 5", "what": "Between the two ends of its descents, Si2–C5 breaks, H17 moves from O3 to O9, H18 moves from O8 to C5, H19 moves from F7 to O8 and H23 moves from O9 to F7.", "unstable_mode_per_cm": "1230i", "that_mode_mostly_changes": ["O8–H18", "C5–H18"], "free_energy_at_25_C_kJ_per_mol": {"ωB97M-V": 153.1, "PBE0-D3(BJ)": 151.8, "r²SCAN-D4": 134.6, "LC-ωPBE-D3(BJ)": 156.1, "CCSD(T)": 162.6, "ωB97M-V in C-PCM": 158.9}, "energy_without_thermal_terms_by_ωB97M-V_kJ_per_mol": 89.1, "centre": "Si2", "centre's_charge": 1.93, "centre's_neighbours": [{"atoms": "Si2–C5", "group": "CH₄, which leaves", "length_ang": 2.047, "bond_order": 0.44, "charge": -0.89}, {"atoms": "Si2–O1", "group": "OH", "length_ang": 1.665, "bond_order": 0.73, "charge": -0.91, "hydrogen_bonds_accepted": 0, "angle_from_the_leaving_atom": 116}, {"atoms": "Si2–O3", "group": "OH", "length_ang": 1.67, "bond_order": 0.7, "charge": -0.87, "hydrogen_bonds_accepted": 1, "angle_from_the_leaving_atom": 125}, {"atoms": "Si2–F4", "group": "F", "length_ang": 1.701, "bond_order": 0.5, "charge": -0.65, "hydrogen_bonds_accepted": 0, "angle_from_the_leaving_atom": 86}, {"atoms": "Si2–F6", "group": "F", "length_ang": 1.679, "bond_order": 0.51, "charge": -0.64, "hydrogen_bonds_accepted": 0, "angle_from_the_leaving_atom": 86}], "other_changing_bonds": [{"atoms": "C5–H18", "length_ang": 1.329, "bond_order": 0.46}, {"atoms": "F7–H23", "length_ang": 1.044, "bond_order": 0.51}, {"atoms": "O8–H18", "length_ang": 1.327, "bond_order": 0.32}, {"atoms": "O9–H23", "length_ang": 1.348, "bond_order": 0.3}]}, "the products' complex"], "barrier_at_25_C_kJ_per_mol": {"ωB97M-V": 153.1, "PBE0-D3(BJ)": 151.8, "r²SCAN-D4": 134.6, "LC-ωPBE-D3(BJ)": 156.1, "CCSD(T)": 162.6, "ωB97M-V in C-PCM": 158.9}}, "a_third_path": {"mechanism": "associative: the centre takes a new group, and the bond breaks afterwards", "points": ["the reactants' complex", "saddle 1", "intermediate 1", {"point": "saddle 6", "what": "Between the two ends of its descents, Si2–C5 breaks, H17 moves from O10 to F7, H18 moves from O8 to C5 and H19 moves from F7 to O8.", "unstable_mode_per_cm": "1208i", "that_mode_mostly_changes": ["O8–H18", "C5–H18"], "free_energy_at_25_C_kJ_per_mol": {"ωB97M-V": 153.5, "PBE0-D3(BJ)": 154.5, "r²SCAN-D4": 137.5, "LC-ωPBE-D3(BJ)": 158.1, "CCSD(T)": 162.1, "ωB97M-V in C-PCM": 161.7}, "energy_without_thermal_terms_by_ωB97M-V_kJ_per_mol": 93.1, "centre": "Si2", "centre's_charge": 1.92, "centre's_neighbours": [{"atoms": "Si2–C5", "group": "CH₄, which leaves", "length_ang": 2.047, "bond_order": 0.43, "charge": -0.89}, {"atoms": "Si2–O1", "group": "OH", "length_ang": 1.663, "bond_order": 0.73, "charge": -0.91, "hydrogen_bonds_accepted": 0, "angle_from_the_leaving_atom": 116}, {"atoms": "Si2–O3", "group": "OH", "length_ang": 1.653, "bond_order": 0.75, "charge": -0.92, "hydrogen_bonds_accepted": 0, "angle_from_the_leaving_atom": 124}, {"atoms": "Si2–F4", "group": "F", "length_ang": 1.686, "bond_order": 0.51, "charge": -0.64, "hydrogen_bonds_accepted": 0, "angle_from_the_leaving_atom": 87}, {"atoms": "Si2–F6", "group": "F", "length_ang": 1.724, "bond_order": 0.47, "charge": -0.61, "hydrogen_bonds_accepted": 1, "angle_from_the_leaving_atom": 85}], "other_changing_bonds": [{"atoms": "C5–H18", "length_ang": 1.322, "bond_order": 0.47}, {"atoms": "F7–H17", "length_ang": 1.027, "bond_order": 0.53}, {"atoms": "O8–H18", "length_ang": 1.337, "bond_order": 0.32}, {"atoms": "O10–H17", "length_ang": 1.382, "bond_order": 0.28}]}, "the products' complex"], "barrier_at_25_C_kJ_per_mol": {"ωB97M-V": 153.5, "PBE0-D3(BJ)": 154.5, "r²SCAN-D4": 137.5, "LC-ωPBE-D3(BJ)": 158.1, "CCSD(T)": 162.1, "ωB97M-V in C-PCM": 161.7}}, "net_reaction": {"about": "That bond's reaction with the neutral reagent, between separate molecules in the continuum with no explicit water, each at 1 mol/L but for water, which is pure. Against eight measured equilibria, ωB97M-V's net reactions are 28 kJ/mol (109%) too favourable for the four in which HF replaces a borate's OH, and 6 (47%) off on average for the rest. Against the NBS tables (Wagman et al., J. Phys. Chem. Ref. Data 11, Suppl. 2, 1982), ωB97M-V in SMD hydrates a lone HF 14 kJ/mol (43%) too weakly, and a water 4 kJ/mol (16%) too strongly, which by itself makes the side with HF too high.", "smiles": "C[Si](O)(O)F + F >> C + O[Si](O)(F)F", "free_energy_at_25_C_kJ_per_mol": {"ωB97M-V": -122.6, "PBE0-D3(BJ)": -116.4, "r²SCAN-D4": -130.4, "LC-ωPBE-D3(BJ)": -116.3, "CCSD(T)": -126.2, "ωB97M-V in C-PCM": -128.7}, "energy_without_thermal_terms_by_ωB97M-V_kJ_per_mol": -120.8}, "other_saddles_or_held_points": {"about": "These are the structures' own B3LYP-D4 energies, with no thermal terms, above the reactants' complex. None is on the paths above.", "list": [{"between": ["intermediate 3", "intermediate 2"], "is_a_saddle": true, "energy_kJ_per_mol": 85.7, "changing_bonds_ang": ["Si–F 2.45", "F–H 1.68"]}]}, "starts_in_the_search": 8043, "doubts": ["Some of these results are doubtful; see the notes after them."], "series": ["Si–CH₃, with OH or F on the centre, in which what changes is the number of F groups on the centre", "Si(OH)₂F–CH₃ with each etchant"], "structures_ang": {"the separate cluster": ["C 1.199 0.832 0.061", "Si -0.300 -0.211 0.174", "O -0.021 -1.671 -0.510", "O -1.580 0.573 -0.477", "F -0.668 -0.489 1.735", "H 2.050 0.339 0.557", "H 1.465 1.008 -0.993", "H 1.029 1.806 0.545", "H -0.723 -2.337 -0.564", "H -2.451 0.149 -0.529"], "the reactants' complex": ["O -1.561 -1.676 0.753", "Si -1.496 -0.127 1.261", "O -0.893 0.872 0.110", "F -3.062 0.242 1.476", "C -0.597 0.170 2.833", "F 2.944 0.702 -1.102", "F 0.685 -2.671 -0.280", "O 1.536 2.021 0.333", "O 1.260 -1.191 -2.051", "O -1.062 0.199 -2.492", "H -0.741 -2.091 0.395", "H -1.022 0.661 -0.853", "H -1.042 -0.413 3.654", "H 0.459 -0.128 2.727", "H -0.628 1.238 3.103", "H 2.359 1.269 -0.469", "H 0.954 -2.013 -1.064", "H 0.624 1.627 0.290", "H 1.811 1.949 1.262", "H 1.907 -0.521 -1.729", "H 0.444 -0.684 -2.286", "H -1.820 -0.357 -2.734", "H -1.056 0.924 -3.138"], "saddle 1": ["O -2.723 0.065 0.643", "Si -1.876 -0.043 -0.766", "O -0.666 -1.204 -0.807", "F -3.022 -0.909 -1.592", "C -1.643 1.440 -1.843", "F 1.724 1.635 -0.369", "F -0.337 0.999 0.521", "O 0.326 -0.304 2.740", "O 1.199 -1.830 0.882", "O 3.249 -0.574 0.016", "H -2.280 0.561 1.347", "H -0.900 -2.004 -1.306", "H -2.276 1.368 -2.741", "H -0.594 1.530 -2.163", "H -1.909 2.360 -1.301", "H 2.816 0.278 -0.217", "H 0.808 1.358 0.009", "H 0.040 0.338 2.045", "H 0.998 0.157 3.266", "H 0.931 -1.301 1.721", "H 0.471 -1.605 0.207", "H 3.604 -0.926 -0.816", "H 2.060 -1.389 0.526"], "intermediate 1": ["O -1.441 -0.790 0.110", "Si -0.310 -0.912 -1.164", "O 0.312 0.528 -1.813", "F -1.625 -0.849 -2.302", "C 0.304 -2.581 -1.732", "F 0.946 -0.801 0.046", "F -0.611 2.988 1.244", "O 1.231 -0.235 2.646", "O 1.114 2.506 -0.293", "O -1.116 0.653 2.168", "H -2.362 -0.783 -0.195", "H -0.205 0.866 -2.560", "H -0.303 -3.014 -2.540", "H 1.345 -2.495 -2.086", "H 0.315 -3.286 -0.885", "H 1.280 -1.022 3.210", "H 1.300 3.264 -0.870", "H -1.293 0.070 1.328", "H 1.286 -0.565 1.720", "H 0.825 1.749 -0.896", "H 0.182 2.790 0.519", "H -0.972 1.595 1.840", "H -0.201 0.326 2.505"], "saddle 2": ["O -0.654 0.741 -0.952", "Si 0.047 1.007 0.668", "O 0.801 0.398 2.301", "F -1.441 0.657 1.320", "C 0.114 2.843 0.894", "F 1.519 0.643 0.016", "F 0.143 -1.428 0.852", "O 0.470 -0.538 -2.715", "O -2.218 -2.256 -0.009", "O 1.494 -2.388 -1.140", "H -1.605 0.543 -0.993", "H 0.271 0.580 3.100", "H -0.811 3.309 0.519", "H 0.209 3.103 1.961", "H 0.966 3.288 0.358", "H 0.731 -0.586 2.121", "H -0.133 0.195 -1.747", "H 1.182 -0.026 -3.132", "H 0.916 -1.290 -2.216", "H -1.352 -1.925 0.337", "H -2.822 -1.506 0.097", "H 1.176 -3.288 -1.307", "H 0.997 -2.074 -0.332"], "intermediate 2": ["O 0.523 1.460 -0.858", "Si 0.525 1.336 1.140", "O 0.635 -0.589 0.921", "F 2.203 1.238 0.918", "C -1.366 1.231 1.134", "F 0.701 1.168 2.810", "F 0.623 3.025 1.160", "O -0.801 -0.380 -2.186", "O -1.517 -1.948 -0.020", "O 2.584 -1.545 -0.627", "H 1.419 1.464 -1.231", "H 1.379 -0.933 0.347", "H -1.718 0.359 1.707", "H -1.805 1.166 0.127", "H -1.782 2.128 1.619", "H -0.184 -1.077 0.647", "H 0.001 0.767 -1.373", "H -1.158 -0.983 -1.493", "H -1.579 -0.020 -2.640", "H -1.442 -2.914 -0.072", "H -2.371 -1.776 0.408", "H 2.276 -2.299 -1.155", "H 2.854 -0.881 -1.282"], "saddle 3": ["O 1.037 0.235 2.286", "Si 1.085 -0.463 0.587", "O -0.013 0.931 0.139", "F 0.842 -1.170 -0.917", "C -0.637 -1.464 1.319", "F 2.395 0.447 0.109", "F 2.060 -1.726 1.107", "O -1.988 0.646 -1.510", "O -1.433 -1.912 -2.286", "O 0.987 3.317 -0.274", "H 1.707 -0.146 2.878", "H 0.409 1.835 -0.009", "H -1.428 -1.141 0.631", "H -0.357 -2.509 1.136", "H -1.116 -1.467 2.322", "H -0.773 0.809 -0.530", "H 0.107 -0.590 2.104", "H -1.923 1.264 -2.254", "H -1.239 -2.055 -3.226", "H -1.882 -0.257 -1.906", "H -0.558 -1.824 -1.858", "H 0.760 3.927 0.447", "H 1.958 3.313 -0.296"], "the products' complex": ["O 2.342 0.553 1.422", "Si 1.896 -0.134 -0.007", "O 0.349 0.828 0.133", "F 0.949 -1.461 -0.134", "C -2.048 -1.413 1.654", "F 2.212 0.594 -1.429", "F 3.275 -1.080 -0.127", "O -1.456 0.528 -1.684", "O -1.163 -2.170 -1.942", "O 0.496 3.373 0.697", "H 3.216 0.287 1.746", "H 0.430 1.810 0.358", "H -2.311 -0.874 0.733", "H -1.550 -2.358 1.394", "H -2.960 -1.625 2.232", "H -0.357 0.726 -0.599", "H -1.367 -0.794 2.256", "H -1.220 0.985 -2.507", "H -0.847 -2.490 -2.801", "H -1.417 -0.439 -1.897", "H -0.377 -2.177 -1.368", "H 0.681 3.519 1.639", "H 1.227 3.811 0.232"], "saddle 4": ["O -1.595 -2.151 0.472", "Si -1.173 -0.583 0.821", "O -0.550 0.341 -0.420", "F -2.747 -0.024 0.695", "C -0.777 -0.073 2.560", "F 3.246 0.467 -1.442", "F 0.777 -1.373 0.841", "O 1.621 1.765 -0.345", "O 2.085 -1.759 -1.085", "O -2.211 1.901 -1.881", "H -0.852 -2.771 0.480", "H -1.207 0.879 -0.935", "H -0.526 -0.950 3.177", "H 0.095 0.600 2.573", "H -1.626 0.449 3.026", "H 2.498 1.108 -0.909", "H 1.439 -1.572 -0.184", "H 0.775 1.206 -0.330", "H 1.871 1.912 0.583", "H 2.585 -0.903 -1.290", "H 1.512 -1.947 -1.849", "H -2.090 1.759 -2.833", "H -3.151 1.719 -1.725"], "intermediate 3": ["O -1.109 -0.628 -0.192", "Si -1.565 1.126 0.537", "O 0.032 1.235 1.027", "F -2.546 0.245 1.513", "C -2.129 1.629 -1.158", "F -2.009 2.556 1.333", "F -0.253 -2.473 1.538", "O 2.279 0.065 0.074", "O 0.760 -0.718 -2.058", "O 2.126 -2.267 1.355", "H -0.438 -0.657 -0.942", "H 0.229 2.035 1.540", "H -1.437 1.278 -1.938", "H -2.237 2.720 -1.241", "H -3.112 1.171 -1.364", "H 2.287 -1.407 0.869", "H -0.833 -1.316 0.462", "H 1.479 -0.384 -1.474", "H 0.784 -2.411 1.462", "H 3.046 0.652 0.158", "H 0.646 -0.041 -2.743", "H 2.496 -2.967 0.792", "H 1.504 0.557 0.451"], "saddle 5": ["O 2.433 2.079 0.033", "Si 1.202 0.966 0.166", "O 0.300 0.613 -1.194", "F 2.241 -0.361 -0.062", "C 0.874 0.191 2.032", "F 0.119 2.168 0.613", "F -3.088 -0.302 0.369", "O -0.708 -1.475 0.791", "O -2.281 1.164 -1.339", "O 0.151 -2.114 -1.722", "H 3.292 1.697 -0.199", "H 0.431 -0.278 -1.581", "H 1.310 -0.742 2.417", "H 0.057 0.565 2.662", "H 1.701 0.916 2.181", "H 0.897 -2.731 -1.794", "H -1.288 1.028 -1.311", "H 0.123 -0.525 1.202", "H -1.609 -1.083 0.682", "H -0.440 -1.804 -0.107", "H -2.432 2.098 -1.120", "H -0.513 -2.438 -2.351", "H -2.774 0.367 -0.369"], "saddle 6": ["O 2.863 1.364 0.123", "Si 1.420 0.541 0.053", "O 0.604 0.430 -1.381", "F 2.228 -0.930 -0.112", "C 0.718 -0.188 1.833", "F 0.523 1.954 0.466", "F -3.024 0.047 -0.127", "O -0.920 -1.560 0.327", "O 0.095 -2.238 -2.111", "O -2.062 2.255 -0.176", "H 2.779 2.318 0.266", "H 0.626 -0.446 -1.813", "H 0.924 -1.189 2.240", "H -0.097 0.320 2.363", "H 1.637 0.366 2.115", "H -2.464 2.838 0.489", "H -2.629 0.995 -0.137", "H -0.006 -0.761 0.887", "H -1.720 -1.013 0.140", "H -0.602 -1.896 -0.551", "H -0.538 -2.439 -2.819", "H -1.109 2.184 0.068", "H 0.752 -2.953 -2.143"]}, "notes_on_the_results": {"doubts": ["The structures' own method gives a barrier 36 kJ/mol higher, so ωB97M-V's own saddle may lie elsewhere."]}, "run_times": ["search by a learned potential (OrbMol-v2) plus a model of solvation, 2 runs (13 to 23 atoms): 159 to 1,395 s each on 16 vCPUs (AMD EPYC, Intel Xeon).", "convergence of saddles, with the descents to their ends, by B3LYP-D4 in C-PCM water, in PySCF, 8 runs (23 atoms): 313 to 631 s each on 8 vCPUs (AMD EPYC, Intel Xeon).", "relaxation of the lowest candidates by B3LYP-D4 in C-PCM water, in PySCF, 6 runs (23 atoms): 182 to 340 s each on 8 vCPUs (AMD EPYC, Intel Xeon).", "vibrations by B3LYP-D4 in C-PCM water, in PySCF, 13 runs (23 atoms): 377 to 576 s each on 16 vCPUs (AMD EPYC, Intel Xeon).", "def2-TZVPD single points in PySCF, in four functionals in SMD water, and in ωB97M-V also in C-PCM and a vacuum, 19 runs (2 to 23 atoms): 11 to 972 s each on 4 vCPUs (AMD EPYC, Intel Xeon).", "search by a learned potential (OrbMol-v2) plus a model of solvation, 4 runs (2 to 10 atoms): 11 to 195 s each on 4 vCPUs (AMD EPYC).", "relaxation of the lowest candidates by B3LYP-D4 in C-PCM water, in PySCF, 5 runs (2 to 13 atoms): 12 to 132 s each on 4 vCPUs (AMD EPYC).", "vibrations by B3LYP-D4 in C-PCM water, in PySCF, 5 runs (2 to 13 atoms): 7 to 175 s each on 4 vCPUs (AMD EPYC, Intel Xeon)."]}